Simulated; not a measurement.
{"defect": "a vacancy of Si", "place": "5.6 Å into the 4H-SiC from interface 2, 4H-SiC(1-100) under SiO₂", "stack": "SiO₂ on 4H-SiC(1-100)", "series": ["the Si vacancy in a stack of SiO₂ on 4H-SiC(1-100), by its depth at interface 2, 4H-SiC(1-100) under SiO₂"], "model": "The clean cell has 265 atoms and is 12.3 × 10.1 Å in the plane. It repeats 13 Å of 4H-SiC and 12 Å of amorphous SiO₂, with no vacuum. In the plane the 4H-SiC has r²SCAN's lattice constant (a = 3.078 Å). The film is one small, fully bonded network of about 2.2 g/cm³, which stands in for the glass. Interface 1 has seven Si–O, four C–Si and three C–O bonds to the film. Interface 2 has seven Si–O, five C–Si and two C–O bonds to the film. The cell is one of 48 networks that were annealed by switching bonds under a model of springs, with four H atoms on chosen sorts of site. The learned potential PET-MAD relaxed the lowest, and r²SCAN chose among eight for a low energy, a clean gap, a small field in the channel and a usual density. The cell was aged until 47 anneals and pushes with PET-MAD proposed nothing that r²SCAN put 0.01 eV lower. r²SCAN then relaxed its atoms and its period. A real interface has many local structures, and this is only one.", "method": "Plane-wave PAW DFT in our DFT code, with waves that fade out about a cutoff of 510 eV and end at 561, the one k-point (¼, ¼, ¼) and 0.01 eV of Gaussian smearing. The meta-GGA r²SCAN and the screened hybrid HSE06 each relaxed all the atoms, at a fixed lattice. The learned potential PET-MAD, which knows no charge, relaxed 78 starts near this site and proposed 18 forms. Rough neutral single points, and then the relaxed states' orbitals, suggested which charges could be stable with the Fermi level between about -0.2 and 3.4 eV on HSE06's scale below. No charge past ±4 was tried, nor past ±2 in a cell that differs from the clean one only by an O atom or an added H. r²SCAN relaxed the likeliest forms, and some that were built by rule, with the charge +4, +2, +1, 0, −1, −2, −3 or −4. In each charge that it held, it also relaxed any new form among the lowest two that another learned potential found from those forms and 32 or more distortions. That search had two rounds, whose starts and forms are counted together, repeats included. The second had more and other distortions, and handed up to twice as many forms to r²SCAN. HSE06 relaxed the lowest of them and further starts, with the charge +2, +1, 0, −1, −2, −3 or −4. Each charge's lowest state was then solved again, in every functional, with a free spin and a search for lower electronic states. A charge counts only if it stays at the defect. Its periodic images are removed by this study's own solution of Komsa and Pasquarello's model, with a Gaussian charge and a fitted dipole between layers of calculated permittivity, lined up at the far atoms. As a check, HSE06 relaxed each state again in a cell of twice the area, without that search. A layer's band edges are calculated apart, in the same functional on a k-mesh, and lined up by the potential at its inner atoms. They are the bulk material's, and lack a thin layer's confinement, though a monolayer's are those of the lone sheet. A crystal's have r²SCAN's shift from spin–orbit coupling, which nothing else has, and a glass's lie in the tails of its bands. No energy has vibrations or temperature.", "known_errors": "Against 10 measured levels of dangling bonds at Si and SiC under SiO₂, HSE06 was 0.58 eV off on average (28% of the gap). That failed our check, as it did no better between like cases than predicting no change. On Si its +1/0 levels were on average 0.31 eV too low (28%), and its 0/−1 levels 0.13 eV too high (12%). On SiC those of a C adatom over a second-layer C, which may not be the measured centre, were 2.01 eV too high (62%). On the hollow site, which was tried afterwards, its +1/0 level was 0.43 eV too low (13%), and its 0/−1 level 0.92 eV too high (28%). Against 46 measured levels of main-group defects in bulk crystals, placed in the middle of such stacks' channels, HSE06 gave a value for 43, and was 0.13 eV off on average (7% of the gap). That missed our marks, but beat predicting no change between like cases. Against 24 measured levels of transition metals placed likewise, HSE06 was 0.18 eV off on average (13% of the gap). That passed our check. Against 9 measured levels in insulators, which are less surely assigned, HSE06 gave a value for 7, and was 0.54 eV off on average (8% of the insulator's calculated gap), mostly too low. That missed our marks, but beat predicting no change between like cases. Against 36 measured valence offsets at insulators, HSE06 was 0.73 eV off on average (36% of their size), mostly too low. That missed our marks, but beat predicting no change between like cases. HSE06's isotropic hyperfine couplings were a median of 22% from 9 measured ones. That missed our marks, but beat predicting no change between like cases. A 4×4 k-mesh moved r²SCAN's formation energies of seven defects by up to 0.03 eV (about 1%) in a stack on Si that is 12 Å wide, and a Si vacancy's by 0.18 eV (about 5%) in one of 11 Å. The search for forms had one round unless the method says two, and it can miss a lower one, above all in a glass. After one round, a harder search put some charge over 0.1 eV lower in r²SCAN in 18 of 70 random defects, by 0.55 eV on average (19% of those formation energies) and up to 1.3. After two, a third round did so in 8 of 50 others, by 0.47 eV on average (23% of those formation energies) and up to 1.0. A state with fewer than two unpaired electrons had our DFT code's light search for lower electronic states, and its standard one lowered none of 180 such states. In 139 defects, VASP's r²SCAN levels on the same structures differed by 0.02 eV on average (0.8% of the first layer's HSE06 gap).", "notes": ["In HSE06's charge +2, +1 and 0 a neighbouring C has moved into the vacant site and left its own, which makes another defect. So a level between such a charge and another joins two different defects.", "At a level outside the gap of 4H-SiC, one of the two charges would in time give its carrier to those bands. It stays at the defect here, since this thin cell's gap is wider or its own atoms hold it."], "conventions": "Edges, levels and orbitals count from each functional's own valence edge of 4H-SiC, where that layer comes nearest to the defect. A formation energy has the Fermi level there, and exchanges atoms with Si. A solid element has its r²SCAN structure, a dense k-mesh, and no spin unless it's Cr, Mn, Fe, Co or Ni. Atoms keep their numbers in the clean stack. The near atoms' places count from the defect's centre, with z across the layers. Each is at its periodic image nearest that, so a bond may cross the cell's edge. An IAO charge is an atom's charge in our DFT code's intrinsic atomic orbitals. A distortion includes any shift of whole layers against each other, which so small a cell can exaggerate.", "the_site_in_the_clean_stack_in_HSE06": {"atoms": [{"atom": "Si65", "bonds_angstrom": ["C 1.881", "C 1.886", "C 1.890", "C 1.894"], "bond_angles_degrees": [108.8, 109.3, 109.3, 109.5, 109.8, 110.2], "iao_charge": 1.05}], "distances_between_its_neighbours_angstrom": [3.06, 3.07, 3.08, 3.09, 3.09, 3.1]}, "band_edges_eV": {"HSE06": {"4H-SiC": {"valence": 0.0, "conduction": 3.13}, "amorphous SiO₂": {"valence": -2.49, "conduction": 4.98}}, "HISS": {"4H-SiC": {"valence": 0.0, "conduction": 3.67}, "amorphous SiO₂": {"valence": -2.8, "conduction": 5.74}}, "TASK": {"4H-SiC": {"valence": 0.0, "conduction": 2.96}, "amorphous SiO₂": {"valence": -2.29, "conduction": 6.21}}, "r²SCAN": {"4H-SiC": {"valence": 0.0, "conduction": 2.6}, "amorphous SiO₂": {"valence": -2.07, "conduction": 4.3}}, "G₀W₀ from HSE06, in the bulk crystal, on HSE06's scale, with no like correction to the defect's levels": {"known_error": "G₀W₀'s edges aren't shown to be better than the hybrids'. It has no vertex terms or vibrations, its gap of Si is 1.41 eV, or 26% over the 1.12 measured at room temperature, and a start from r²SCAN made seven crystals' gaps 6 to 15% narrower.", "4H-SiC": {"valence": -0.68, "conduction": 3.01}}}, "lowest held charges as the Fermi level rises through the gap of 4H-SiC": {"HSE06": ["+2", "+1", "−1", "−2", "−3"], "HISS": ["+2", "+1", "−1", "−2", "−3"], "TASK": ["+2", "+1", "−1", "−2", "−3"], "r²SCAN": ["+2", "+1", "−1", "−2", "−3"]}, "charge_transition_levels": [{"charges": "+2/+1", "eV": {"HSE06": 1.28, "HISS": 1.47, "TASK": 1.02, "r²SCAN": 0.9}, "against 4H-SiC": {"in the gap": ["HSE06", "HISS", "TASK", "r²SCAN"]}, "in_HSE06": {"both_charges_can_be_the_lowest": true, "mass_weighted_distortion_angstrom_root_u": 0.8, "from the edges of 4H-SiC, eV": {"over_valence": 1.28, "under_conduction": 1.85}, "from the edges of amorphous SiO₂, eV": {"over_valence": 3.77, "under_conduction": 3.7}, "at the fixed atoms of charge +2": {"vertical_level_eV": 1.64, "relaxation_energy_eV": 0.36}, "at the fixed atoms of charge +1": {"vertical_level_eV": 0.91, "relaxation_energy_eV": 0.37}, "eV in a cell of twice the area": 1.27}}, {"charges": "+1/0", "eV": {"HSE06": 2.08, "HISS": 2.43, "TASK": 1.87, "r²SCAN": 1.67}, "against 4H-SiC": {"in the gap": ["HSE06", "HISS", "TASK", "r²SCAN"]}, "in_HSE06": {"both_charges_can_be_the_lowest": false, "mass_weighted_distortion_angstrom_root_u": 2.0, "from the edges of 4H-SiC, eV": {"over_valence": 2.08, "under_conduction": 1.05}, "from the edges of amorphous SiO₂, eV": {"over_valence": 4.57, "under_conduction": 2.9}, "at the fixed atoms of charge +1": {"vertical_level_eV": 2.62, "relaxation_energy_eV": 0.54}, "at the fixed atoms of charge 0": {"vertical_level_eV": 1.51, "relaxation_energy_eV": 0.57}, "eV in a cell of twice the area": 2.09}}, {"charges": "+1/−1", "eV": {"HSE06": 2.07, "HISS": 2.21, "TASK": 1.38, "r²SCAN": 1.43}, "against 4H-SiC": {"in the gap": ["HSE06", "HISS", "TASK", "r²SCAN"]}, "in_HSE06": {"both_charges_can_be_the_lowest": true, "mass_weighted_distortion_angstrom_root_u": 9.4, "note": "The two charges differ in their bonds, so the distortion and any relaxation energy include that rebonding, which may have a barrier.", "from the edges of 4H-SiC, eV": {"over_valence": 2.07, "under_conduction": 1.07}, "from the edges of amorphous SiO₂, eV": {"over_valence": 4.56, "under_conduction": 2.91}, "eV in a cell of twice the area": 2.06}}, {"charges": "0/−1", "eV": {"HSE06": 2.06, "HISS": 2.0, "TASK": 0.89, "r²SCAN": 1.18}, "against 4H-SiC": {"in the gap": ["HSE06", "HISS", "TASK", "r²SCAN"]}, "in_HSE06": {"both_charges_can_be_the_lowest": false, "mass_weighted_distortion_angstrom_root_u": 9.5, "note": "The two charges differ in their bonds, so the distortion and any relaxation energy include that rebonding, which may have a barrier.", "from the edges of 4H-SiC, eV": {"over_valence": 2.06, "under_conduction": 1.08}, "from the edges of amorphous SiO₂, eV": {"over_valence": 4.54, "under_conduction": 2.93}, "at the fixed atoms of charge 0": {"vertical_level_eV": 3.02, "relaxation_energy_eV": 0.96}, "at the fixed atoms of charge −1": {"vertical_level_eV": 1.07, "relaxation_energy_eV": 0.99}, "eV in a cell of twice the area": 2.04}}, {"charges": "−1/−2", "eV": {"HSE06": 2.48, "HISS": 2.93, "TASK": 2.03, "r²SCAN": 2.08}, "against 4H-SiC": {"in the gap": ["HSE06", "HISS", "TASK", "r²SCAN"]}, "in_HSE06": {"both_charges_can_be_the_lowest": true, "mass_weighted_distortion_angstrom_root_u": 1.0, "from the edges of 4H-SiC, eV": {"over_valence": 2.48, "under_conduction": 0.65}, "from the edges of amorphous SiO₂, eV": {"over_valence": 4.97, "under_conduction": 2.5}, "at the fixed atoms of charge −1": {"vertical_level_eV": 2.85, "relaxation_energy_eV": 0.37}, "at the fixed atoms of charge −2": {"vertical_level_eV": 2.12, "relaxation_energy_eV": 0.36}, "eV in a cell of twice the area": 2.52}}, {"charges": "−2/−3", "eV": {"HSE06": 2.84, "HISS": 3.29, "TASK": 2.48, "r²SCAN": 2.48}, "against 4H-SiC": {"in the gap": ["HSE06", "HISS", "TASK", "r²SCAN"]}, "in_HSE06": {"both_charges_can_be_the_lowest": true, "mass_weighted_distortion_angstrom_root_u": 0.9, "from the edges of 4H-SiC, eV": {"over_valence": 2.84, "under_conduction": 0.29}, "from the edges of amorphous SiO₂, eV": {"over_valence": 5.33, "under_conduction": 2.14}, "at the fixed atoms of charge −2": {"vertical_level_eV": 3.21, "relaxation_energy_eV": 0.37}, "at the fixed atoms of charge −3": {"vertical_level_eV": 2.5, "relaxation_energy_eV": 0.34}, "eV in a cell of twice the area": 2.87}}, {"charges": "−3/−4", "eV": {"HSE06": 3.35, "HISS": 3.84, "TASK": 3.02, "r²SCAN": 2.96}, "against 4H-SiC": {"over the conduction edge": ["HSE06", "HISS", "TASK", "r²SCAN"]}, "in_HSE06": {"both_charges_can_be_the_lowest": true, "mass_weighted_distortion_angstrom_root_u": 0.9, "from the edges of 4H-SiC, eV": {"over_valence": 3.35, "under_conduction": -0.22}, "from the edges of amorphous SiO₂, eV": {"over_valence": 5.84, "under_conduction": 1.63}, "at the fixed atoms of charge −3": {"vertical_level_eV": 3.77, "relaxation_energy_eV": 0.42}, "at the fixed atoms of charge −4": {"vertical_level_eV": 2.96, "relaxation_energy_eV": 0.39}, "eV in a cell of twice the area": 3.34}}], "U = E(q+1) + E(q−1) − 2E(q), in eV, by q": {"+1": {"HSE06": 0.8, "HISS": 0.96, "TASK": 0.85, "r²SCAN": 0.77}, "0": {"HSE06": -0.03, "HISS": -0.43, "TASK": -0.98, "r²SCAN": -0.49}, "−1": {"HSE06": 0.42, "HISS": 0.93, "TASK": 1.14, "r²SCAN": 0.9}, "−2": {"HSE06": 0.36, "HISS": 0.36, "TASK": 0.45, "r²SCAN": 0.4}, "−3": {"HSE06": 0.51, "HISS": 0.55, "TASK": 0.54, "r²SCAN": 0.48}}, "charge_states": [{"charge": "+2", "formation_energy_eV": {"HSE06": 4.03, "HISS": 4.08, "r²SCAN": 4.77}, "in_HSE06": {"net_spin_moment_mu_B": 0, "atoms": [{"atom": "C42", "bonds_angstrom": {"C75": 1.504, "Si33": 1.952, "Si41": 1.972, "Si34": 1.999}, "bond_angles_degrees": [100.5, 102.2, 103.5, 104.2, 121.3, 122.4], "iao_charge": -0.72, "iao_charge_in_the_clean_stack": -1.06}, {"atom": "C76", "bonds_angstrom": {"C75": 1.511, "Si74": 1.967, "Si99": 1.97, "Si66": 1.991}, "bond_angles_degrees": [100.4, 103.6, 104.2, 104.6, 120.7, 120.9], "iao_charge": -0.71, "iao_charge_in_the_clean_stack": -1.05}, {"atom": "C75", "bonds_angstrom": {"C42": 1.504, "C76": 1.511, "C67": 1.539}, "bond_angles_degrees": [119.1, 119.2, 119.3], "iao_charge": 0.17, "iao_charge_in_the_clean_stack": -1.05}, {"atom": "C67", "bonds_angstrom": {"C75": 1.539, "Si78": 1.933, "Si43": 1.947, "Si77": 2.014}, "bond_angles_degrees": [102.5, 102.7, 105.8, 109.3, 109.5, 125.4], "iao_charge": -0.74, "iao_charge_in_the_clean_stack": -1.06}, {"atom": "Si70", "bonds_angstrom": {"C84": 1.849, "C54": 1.863, "C72": 1.876}, "bond_angles_degrees": [108.7, 111.9, 112.4], "iao_charge": 0.83, "iao_charge_in_the_clean_stack": 1.05}, {"atom": "Si73", "bonds_angstrom": {"C96": 1.838, "C90": 1.842, "C58": 1.846}, "bond_angles_degrees": [108.9, 112.7, 114.6], "iao_charge": 0.91, "iao_charge_in_the_clean_stack": 1.07}, {"atom": "Si97", "bonds_angstrom": {"C107": 1.851, "C116": 1.855, "C98": 1.869}, "bond_angles_degrees": [109.1, 112.7, 113.1], "iao_charge": 0.86, "iao_charge_in_the_clean_stack": 1.05}], "distances_across_the_defect_angstrom": {"C42–C75": 1.5, "C76–C75": 1.51, "C75–C67": 1.54, "C42–C76": 2.6, "C42–C67": 2.62, "C76–C67": 2.63}, "new_bonds_angstrom": {"C42–C75": 1.5, "C67–C75": 1.54, "C75–C76": 1.51}, "broken_bonds_angstrom": {"Si70–C75": 3.56, "Si73–C75": 3.59, "C75–Si97": 3.6}, "largest_move_of_a_host_atom_angstrom": {"within 5 Å": 2.39, "beyond": 0.12}, "localised_orbitals": [{"eV": 1.58, "spin": "both", "filling": 0.0, "share_on_the_near_atoms": 0.78, "largest_shares": {"C75": 0.34, "C42": 0.07, "C76": 0.06}}, {"eV": 2.15, "spin": "both", "filling": 0.0, "share_on_the_near_atoms": 0.53, "largest_shares": {"Si73": 0.24, "Si97": 0.16, "Si70": 0.07, "C58": 0.05}}, {"eV": 2.33, "spin": "both", "filling": 0.0, "share_on_the_near_atoms": 0.56, "largest_shares": {"Si70": 0.23, "Si97": 0.15, "Si73": 0.08, "C107": 0.05}}], "included_correction_for_periodic_images_eV": 0.32, "near_atoms_angstrom": {"C75": [0.42, 0.15, -0.23], "C42": [0.07, -0.52, -1.54], "C76": [1.38, -0.53, 0.71], "C67": [0.12, 1.65, -0.06], "Si77": [-1.5, 2.42, 0.87], "Si33": [-1.49, 0.02, -2.58], "Si99": [1.49, 0.03, 2.6], "Si74": [1.5, -2.49, 0.8], "Si41": [0.05, -2.48, -1.74], "Si78": [1.59, 2.49, 0.87], "Si43": [0.04, 2.5, -1.81], "Si34": [1.61, 0.07, -2.66], "Si66": [3.12, 0.04, -0.08], "Si70": [-3.13, -0.03, 0.02], "Si97": [-1.63, -0.02, 2.73], "Si73": [-1.59, -2.61, 0.89], "C107": [-0.06, -0.66, 3.47], "C72": [-3.04, 1.84, 0.01], "C54": [-3.04, -0.65, -1.73], "C90": [-0.03, -3.12, 1.72], "C58": [-1.52, -3.12, -0.88], "C98": [-1.55, 1.85, 2.65], "C84": [-4.64, -0.66, 0.89], "C96": [-3.09, -3.17, 1.79], "C116": [-3.14, -0.65, 3.6]}}, "change of HSE06's formation energy in a cell of twice the area, eV": 0.02, "higher_forms_without_the_electronic_search": {"r²SCAN": [{"eV_higher": 0.09, "net_spin_moment_mu_B": 0, "new_bonds_angstrom": {"C42–C76": 1.51, "C67–C76": 1.54, "C75–C76": 1.53}, "broken_bonds_angstrom": {"Si66–C76": 3.56, "Si74–C76": 3.56, "C76–Si99": 3.58}}, {"eV_higher": 0.12, "net_spin_moment_mu_B": 0, "new_bonds_angstrom": {"C42–C67": 1.54, "C42–C75": 1.53, "C42–C76": 1.52}, "broken_bonds_angstrom": {"Si33–C42": 3.53, "Si34–C42": 3.57, "Si41–C42": 3.59}}]}}, {"charge": "+1", "formation_energy_eV": {"HSE06": 5.31, "HISS": 5.54, "r²SCAN": 5.67}, "in_HSE06": {"net_spin_moment_mu_B": 1, "atoms": [{"atom": "C42", "bonds_angstrom": {"C75": 1.561, "Si33": 1.916, "Si34": 1.924, "Si41": 1.939}, "bond_angles_degrees": [102.0, 102.4, 105.6, 105.9, 119.1, 120.4], "iao_charge": -0.75, "iao_charge_in_the_clean_stack": -1.06}, {"atom": "C76", "bonds_angstrom": {"C75": 1.564, "Si66": 1.921, "Si99": 1.932, "Si74": 1.936}, "bond_angles_degrees": [101.7, 103.9, 105.8, 106.7, 118.4, 119.1], "iao_charge": -0.75, "iao_charge_in_the_clean_stack": -1.05}, {"atom": "C75", "bonds_angstrom": {"C42": 1.561, "C76": 1.564, "C67": 1.576}, "bond_angles_degrees": [118.0, 118.7, 119.1], "iao_charge": -0.05, "iao_charge_in_the_clean_stack": -1.05}, {"atom": "C67", "bonds_angstrom": {"C75": 1.576, "Si78": 1.906, "Si43": 1.921, "Si77": 1.965}, "bond_angles_degrees": [104.1, 104.4, 105.6, 108.5, 108.9, 123.9], "iao_charge": -0.75, "iao_charge_in_the_clean_stack": -1.06}, {"atom": "Si70", "bonds_angstrom": {"C84": 1.85, "C54": 1.867, "C72": 1.877}, "bond_angles_degrees": [108.5, 111.4, 112.0], "iao_charge": 0.84, "iao_charge_in_the_clean_stack": 1.05}, {"atom": "Si73", "bonds_angstrom": {"C96": 1.843, "C90": 1.845, "C58": 1.849}, "bond_angles_degrees": [108.5, 112.3, 114.1], "iao_charge": 0.92, "iao_charge_in_the_clean_stack": 1.07}, {"atom": "Si97", "bonds_angstrom": {"C107": 1.859, "C116": 1.864, "C98": 1.876}, "bond_angles_degrees": [108.4, 111.7, 112.1], "iao_charge": 0.85, "iao_charge_in_the_clean_stack": 1.05}], "distances_across_the_defect_angstrom": {"C42–C75": 1.56, "C76–C75": 1.56, "C75–C67": 1.58, "C42–C76": 2.68, "C42–C67": 2.7, "C76–C67": 2.71}, "new_bonds_angstrom": {"C42–C75": 1.56, "C67–C75": 1.58, "C75–C76": 1.56}, "broken_bonds_angstrom": {"Si70–C75": 3.52, "Si73–C75": 3.56, "C75–Si97": 3.55}, "largest_move_of_a_host_atom_angstrom": {"within 5 Å": 2.36, "beyond": 0.11}, "hirshfeld_spins": {"C75": 0.48}, "hyperfine_couplings_MHz": [{"atom": "C75", "isotope": "C-13", "isotropic": 125.3, "principal_values": [61.1, 61.1, 253.6]}, {"atom": "Si66", "isotope": "Si-29", "isotropic": -67.4, "principal_values": [-77.5, -63.0, -61.8]}, {"atom": "Si34", "isotope": "Si-29", "isotropic": -60.0, "principal_values": [-70.2, -55.5, -54.4]}, {"atom": "C67", "isotope": "C-13", "isotropic": -24.0, "principal_values": [-26.1, -24.1, -21.8]}], "localised_orbitals": [{"eV": 0.99, "spin": "up", "filling": 1.0, "share_on_the_near_atoms": 0.78, "largest_shares": {"C75": 0.36, "C42": 0.07, "C76": 0.07}}, {"eV": 2.48, "spin": "up", "filling": 0.0, "share_on_the_near_atoms": 0.52, "largest_shares": {"Si73": 0.24, "Si97": 0.16, "Si70": 0.08, "C58": 0.05}}, {"eV": 2.5, "spin": "down", "filling": 0.0, "share_on_the_near_atoms": 0.52, "largest_shares": {"Si73": 0.24, "Si97": 0.16, "Si70": 0.07, "C58": 0.05}}, {"eV": 2.67, "spin": "down", "filling": 0.0, "share_on_the_near_atoms": 0.57, "largest_shares": {"Si70": 0.22, "Si97": 0.14, "Si73": 0.08, "C107": 0.04}}], "included_correction_for_periodic_images_eV": 0.07, "near_atoms_angstrom": {"C75": [0.39, 0.15, -0.21], "C42": [0.09, -0.53, -1.59], "C76": [1.43, -0.53, 0.73], "C67": [0.1, 1.69, -0.05], "Si33": [-1.47, 0.0, -2.57], "Si77": [-1.48, 2.42, 0.86], "Si99": [1.49, 0.01, 2.58], "Si74": [1.5, -2.46, 0.81], "Si41": [0.04, -2.46, -1.74], "Si78": [1.57, 2.49, 0.85], "Si43": [0.05, 2.5, -1.79], "Si34": [1.58, 0.05, -2.65], "Si66": [3.09, 0.02, -0.06], "Si70": [-3.12, -0.03, 0.03], "Si97": [-1.63, -0.03, 2.7], "Si73": [-1.59, -2.59, 0.89], "C107": [-0.06, -0.66, 3.47], "C54": [-3.04, -0.65, -1.73], "C72": [-3.05, 1.84, 0.02], "C90": [-0.03, -3.12, 1.73], "C58": [-1.52, -3.12, -0.88], "C98": [-1.56, 1.84, 2.65], "C84": [-4.64, -0.66, 0.89], "C96": [-3.1, -3.17, 1.79], "C116": [-3.14, -0.65, 3.6]}}, "change of HSE06's formation energy in a cell of twice the area, eV": 0.01, "higher_forms_without_the_electronic_search": {"r²SCAN": [{"eV_higher": 0.09, "net_spin_moment_mu_B": 1, "new_bonds_angstrom": {"C42–C67": 1.57, "C67–C75": 1.59, "C67–C76": 1.58}, "broken_bonds_angstrom": {"Si43–C67": 3.51, "C67–Si77": 3.51, "C67–Si78": 3.49}}]}}, {"charge": "0", "formation_energy_eV": {"HSE06": 7.4, "HISS": 7.97, "r²SCAN": 7.34}, "in_HSE06": {"net_spin_moment_mu_B": 2, "atoms": [{"atom": "C42", "bonds_angstrom": {"C75": 1.565, "Si33": 1.915, "Si34": 1.92, "Si41": 1.949}, "bond_angles_degrees": [101.8, 102.0, 106.0, 106.1, 118.6, 120.9], "iao_charge": -0.75, "iao_charge_in_the_clean_stack": -1.06}, {"atom": "C76", "bonds_angstrom": {"C75": 1.56, "Si66": 1.92, "Si99": 1.934, "Si74": 1.936}, "bond_angles_degrees": [102.2, 104.3, 106.1, 107.1, 117.7, 118.4], "iao_charge": -0.74, "iao_charge_in_the_clean_stack": -1.05}, {"atom": "C75", "bonds_angstrom": {"C76": 1.56, "C42": 1.565, "C67": 1.575}, "bond_angles_degrees": [117.8, 118.8, 119.2], "iao_charge": -0.05, "iao_charge_in_the_clean_stack": -1.05}, {"atom": "C67", "bonds_angstrom": {"C75": 1.575, "Si78": 1.905, "Si43": 1.917, "Si77": 1.983}, "bond_angles_degrees": [104.0, 104.4, 105.5, 108.4, 108.9, 124.2], "iao_charge": -0.75, "iao_charge_in_the_clean_stack": -1.06}, {"atom": "Si70", "bonds_angstrom": {"C84": 1.881, "C54": 1.934, "C72": 1.94}, "bond_angles_degrees": [102.2, 106.7, 106.9], "iao_charge": 0.76, "iao_charge_in_the_clean_stack": 1.05}, {"atom": "Si73", "bonds_angstrom": {"C58": 1.859, "C96": 1.876, "C90": 1.893}, "bond_angles_degrees": [106.0, 107.3, 114.7], "iao_charge": 0.76, "iao_charge_in_the_clean_stack": 1.07}, {"atom": "Si97", "bonds_angstrom": {"C98": 1.873, "C116": 1.89, "C107": 1.903}, "bond_angles_degrees": [106.7, 107.6, 113.6], "iao_charge": 0.73, "iao_charge_in_the_clean_stack": 1.05}], "distances_across_the_defect_angstrom": {"C76–C75": 1.56, "C42–C75": 1.56, "C75–C67": 1.58, "C42–C76": 2.68, "C76–C67": 2.7, "C42–C67": 2.71}, "new_bonds_angstrom": {"C42–C75": 1.56, "C67–C75": 1.58, "C75–C76": 1.56}, "broken_bonds_angstrom": {"Si70–C75": 3.4, "Si73–C75": 3.51, "C75–Si97": 3.53}, "largest_move_of_a_host_atom_angstrom": {"within 5 Å": 2.36, "beyond": 0.11}, "hirshfeld_spins": {"C75": 0.48, "Si73": 0.24, "Si97": 0.22, "Si70": 0.1}, "hyperfine_couplings_MHz": [{"atom": "Si73", "isotope": "Si-29", "isotropic": -155.6, "principal_values": [-190.0, -139.2, -137.7]}, {"atom": "Si97", "isotope": "Si-29", "isotropic": -152.0, "principal_values": [-183.7, -136.7, -135.5]}, {"atom": "C75", "isotope": "C-13", "isotropic": 62.3, "principal_values": [30.1, 30.5, 126.2]}, {"atom": "Si70", "isotope": "Si-29", "isotropic": 35.9, "principal_values": [31.1, 35.4, 41.1]}], "localised_orbitals": [{"eV": 1.29, "spin": "up", "filling": 1.0, "share_on_the_near_atoms": 0.78, "largest_shares": {"C75": 0.36, "C42": 0.07, "C76": 0.07, "C67": 0.06}}, {"eV": 1.64, "spin": "up", "filling": 1.0, "share_on_the_near_atoms": 0.54, "largest_shares": {"Si73": 0.21, "Si97": 0.19, "Si70": 0.1, "C58": 0.05}}, {"eV": 2.94, "spin": "down", "filling": 0.0, "share_on_the_near_atoms": 0.51, "largest_shares": {"Si97": 0.18, "Si73": 0.18, "Si70": 0.1, "C58": 0.04}}, {"eV": 3.24, "spin": "down", "filling": 0.0, "share_on_the_near_atoms": 0.7, "largest_shares": {"C75": 0.3}}, {"eV": 3.41, "spin": "up", "filling": 0.0, "share_on_the_near_atoms": 0.48, "largest_shares": {"Si70": 0.17, "Si73": 0.11, "Si97": 0.1, "C90": 0.04}}], "included_correction_for_periodic_images_eV": 0.0, "near_atoms_angstrom": {"C75": [0.39, 0.14, -0.21], "C42": [0.09, -0.54, -1.59], "C67": [0.1, 1.68, -0.04], "C76": [1.44, -0.53, 0.73], "Si33": [-1.47, -0.02, -2.56], "Si99": [1.47, 0.03, 2.58], "Si77": [-1.49, 2.42, 0.88], "Si70": [-2.98, -0.13, 0.15], "Si74": [1.49, -2.47, 0.81], "Si41": [0.04, -2.48, -1.75], "Si43": [0.05, 2.48, -1.79], "Si78": [1.57, 2.49, 0.85], "Si34": [1.59, 0.03, -2.64], "Si66": [3.1, 0.01, -0.06], "Si73": [-1.64, -2.53, 0.81], "Si97": [-1.69, 0.05, 2.65], "C107": [-0.1, -0.63, 3.44], "C72": [-3.03, 1.81, 0.03], "C54": [-3.02, -0.66, -1.71], "C90": [-0.06, -3.1, 1.69], "C58": [-1.51, -3.19, -0.93], "C98": [-1.56, 1.92, 2.69], "C84": [-4.61, -0.67, 0.91], "C96": [-3.1, -3.18, 1.79], "C116": [-3.15, -0.63, 3.62]}}, "change of HSE06's formation energy in a cell of twice the area, eV": 0.02, "higher_forms_without_the_electronic_search": {"r²SCAN": [{"eV_higher": 0.07, "net_spin_moment_mu_B": 2, "new_bonds_angstrom": {"C42–C67": 1.58, "C42–C75": 1.59, "C42–C76": 1.58}, "broken_bonds_angstrom": {"Si33–C42": 3.38, "Si34–C42": 3.53, "Si41–C42": 3.5}}, {"eV_higher": 0.1, "net_spin_moment_mu_B": 2, "new_bonds_angstrom": {"C42–C67": 1.57, "C67–C75": 1.59, "C67–C76": 1.58}, "broken_bonds_angstrom": {"Si43–C67": 3.44, "C67–Si77": 3.51, "C67–Si78": 3.38}}, {"eV_higher": 0.32, "net_spin_moment_mu_B": 2}, {"eV_higher": 0.47, "net_spin_moment_mu_B": 0, "new_bonds_angstrom": {"C42–C75": 1.59, "C67–C75": 1.56, "C75–C76": 1.55}, "broken_bonds_angstrom": {"Si70–C75": 3.41, "Si73–C75": 3.48, "C75–Si97": 3.47}}, {"eV_higher": 1.37, "net_spin_moment_mu_B": 0}]}}, {"charge": "−1", "formation_energy_eV": {"HSE06": 9.45, "HISS": 9.97, "r²SCAN": 8.52}, "in_HSE06": {"net_spin_moment_mu_B": 3, "atoms": [{"atom": "C42", "bonds_angstrom": {"Si33": 1.83, "Si34": 1.838, "Si41": 1.841}, "bond_angles_degrees": [112.6, 113.7, 114.3], "iao_charge": -0.91, "iao_charge_in_the_clean_stack": -1.06}, {"atom": "C76", "bonds_angstrom": {"Si99": 1.839, "Si66": 1.84, "Si74": 1.842}, "bond_angles_degrees": [113.7, 114.4, 114.7], "iao_charge": -0.91, "iao_charge_in_the_clean_stack": -1.05}, {"atom": "C75", "bonds_angstrom": {"Si70": 1.831, "Si97": 1.836, "Si73": 1.839}, "bond_angles_degrees": [114.0, 114.3, 114.5], "iao_charge": -0.92, "iao_charge_in_the_clean_stack": -1.05}, {"atom": "C67", "bonds_angstrom": {"Si78": 1.832, "Si43": 1.837, "Si77": 1.837}, "bond_angles_degrees": [113.3, 114.1, 114.5], "iao_charge": -0.92, "iao_charge_in_the_clean_stack": -1.06}], "distances_across_the_defect_angstrom": {"C42–C76": 3.31, "C42–C67": 3.32, "C76–C67": 3.33, "C42–C75": 3.33, "C75–C67": 3.35, "C76–C75": 3.36}, "largest_move_of_a_host_atom_angstrom": {"within 5 Å": 0.17, "beyond": 0.03}, "hirshfeld_spins": {"C42": 0.49, "C76": 0.49, "C67": 0.49, "C75": 0.49}, "hyperfine_couplings_MHz": [{"atom": "C42", "isotope": "C-13", "isotropic": 49.2, "principal_values": [31.3, 31.4, 84.7]}, {"atom": "C67", "isotope": "C-13", "isotropic": 48.1, "principal_values": [30.6, 30.6, 83.2]}, {"atom": "C76", "isotope": "C-13", "isotropic": 45.5, "principal_values": [27.6, 27.7, 81.3]}, {"atom": "C75", "isotope": "C-13", "isotropic": 45.1, "principal_values": [27.3, 27.4, 80.5]}], "localised_orbitals": [{"eV": 0.4, "spin": "up", "filling": 1.0, "share_on_the_near_atoms": 0.64, "largest_shares": {"C75": 0.2, "C76": 0.15, "C42": 0.15, "C67": 0.04}}, {"eV": 0.48, "spin": "up", "filling": 1.0, "share_on_the_near_atoms": 0.65, "largest_shares": {"C67": 0.27, "C42": 0.23}}, {"eV": 0.59, "spin": "up", "filling": 1.0, "share_on_the_near_atoms": 0.6, "largest_shares": {"C76": 0.21, "C75": 0.16, "C67": 0.1, "C83": 0.04}}, {"eV": 0.8, "spin": "down", "filling": 1.0, "share_on_the_near_atoms": 0.7, "largest_shares": {"C67": 0.15, "C42": 0.14, "C76": 0.14, "C75": 0.14}}, {"eV": 2.76, "spin": "down", "filling": 0.0, "share_on_the_near_atoms": 0.75, "largest_shares": {"C75": 0.29, "C76": 0.15, "C42": 0.08, "C67": 0.07}}, {"eV": 2.84, "spin": "down", "filling": 0.0, "share_on_the_near_atoms": 0.75, "largest_shares": {"C42": 0.3, "C67": 0.28}}, {"eV": 2.9, "spin": "down", "filling": 0.0, "share_on_the_near_atoms": 0.75, "largest_shares": {"C76": 0.28, "C75": 0.14, "C67": 0.09, "C42": 0.07}}], "included_correction_for_periodic_images_eV": 0.09, "near_atoms_angstrom": {"C42": [0.01, -0.68, -1.91], "C67": [0.01, 2.03, 0.0], "C76": [1.68, -0.69, 0.95], "C75": [-1.69, -0.69, 0.96], "Si33": [-1.53, -0.03, -2.64], "Si77": [-1.53, 2.49, 0.89], "Si78": [1.55, 2.49, 0.87], "Si34": [1.54, 0.02, -2.64], "Si74": [1.53, -2.52, 0.85], "Si99": [1.53, -0.01, 2.65], "Si43": [0.01, 2.5, -1.78], "Si70": [-3.07, 0.0, -0.02], "Si66": [3.07, 0.0, -0.03], "Si73": [-1.53, -2.52, 0.86], "Si97": [-1.55, 0.0, 2.66], "Si41": [0.01, -2.52, -1.78], "C107": [-0.02, -0.64, 3.54]}}, "change of HSE06's formation energy in a cell of twice the area, eV": 0.0, "higher_forms_without_the_electronic_search": {"HSE06": [{"eV_higher": 0.2, "net_spin_moment_mu_B": 1}], "r²SCAN": [{"eV_higher": 0.18, "net_spin_moment_mu_B": 1}, {"eV_higher": 0.99, "net_spin_moment_mu_B": 1, "new_bonds_angstrom": {"C42–C75": 1.58, "C67–C75": 1.58, "Si70–Si73": 2.57, "Si70–Si97": 2.62, "C75–C76": 1.57}, "broken_bonds_angstrom": {"Si70–C75": 3.29, "Si73–C75": 3.47, "C75–Si97": 3.53}}, {"eV_higher": 1.38, "net_spin_moment_mu_B": 3, "new_bonds_angstrom": {"C42–C75": 1.57, "C67–C75": 1.58, "C75–C76": 1.57}, "broken_bonds_angstrom": {"Si70–C75": 3.41, "Si73–C75": 3.42, "C75–Si97": 3.45}}, {"eV_higher": 1.52, "net_spin_moment_mu_B": 3, "new_bonds_angstrom": {"C42–C67": 1.58, "C42–C75": 1.58, "C42–C76": 1.58}, "broken_bonds_angstrom": {"Si33–C42": 3.4, "Si34–C42": 3.42, "Si41–C42": 3.45}}, {"eV_higher": 1.58, "net_spin_moment_mu_B": 3, "new_bonds_angstrom": {"C42–C67": 1.57, "C67–C75": 1.59, "C67–C76": 1.58}, "broken_bonds_angstrom": {"Si43–C67": 3.4, "C67–Si77": 3.39, "C67–Si78": 3.39}}]}}, {"charge": "−2", "formation_energy_eV": {"HSE06": 11.93, "HISS": 12.9, "r²SCAN": 10.6}, "in_HSE06": {"net_spin_moment_mu_B": 2, "atoms": [{"atom": "C42", "bonds_angstrom": {"Si34": 1.791, "Si33": 1.798, "Si41": 1.809}, "bond_angles_degrees": [110.4, 113.2, 113.5], "iao_charge": -1.13, "iao_charge_in_the_clean_stack": -1.06}, {"atom": "C76", "bonds_angstrom": {"Si99": 1.837, "Si66": 1.838, "Si74": 1.841}, "bond_angles_degrees": [114.4, 115.0, 116.1], "iao_charge": -0.86, "iao_charge_in_the_clean_stack": -1.05}, {"atom": "C75", "bonds_angstrom": {"Si97": 1.78, "Si70": 1.794, "Si73": 1.803}, "bond_angles_degrees": [111.9, 113.9, 114.0], "iao_charge": -1.16, "iao_charge_in_the_clean_stack": -1.05}, {"atom": "C67", "bonds_angstrom": {"Si78": 1.828, "Si43": 1.836, "Si77": 1.838}, "bond_angles_degrees": [114.1, 115.3, 115.4], "iao_charge": -0.86, "iao_charge_in_the_clean_stack": -1.06}], "distances_across_the_defect_angstrom": {"C42–C76": 3.29, "C42–C67": 3.31, "C42–C75": 3.31, "C75–C67": 3.34, "C76–C75": 3.36, "C76–C67": 3.39}, "largest_move_of_a_host_atom_angstrom": {"within 5 Å": 0.19, "beyond": 0.06}, "hirshfeld_spins": {"C67": 0.55, "C76": 0.54, "C42": 0.13, "C75": 0.09}, "hyperfine_couplings_MHz": [{"atom": "C67", "isotope": "C-13", "isotropic": 67.2, "principal_values": [36.9, 37.7, 127.1]}, {"atom": "C76", "isotope": "C-13", "isotropic": 64.6, "principal_values": [34.5, 35.1, 124.1]}, {"atom": "C42", "isotope": "C-13", "isotropic": 29.7, "principal_values": [22.2, 22.8, 44.1]}, {"atom": "C75", "isotope": "C-13", "isotropic": 14.9, "principal_values": [10.0, 10.5, 24.3]}], "localised_orbitals": [{"eV": 0.97, "spin": "down", "filling": 1.0, "share_on_the_near_atoms": 0.68, "largest_shares": {"C42": 0.19, "C75": 0.19, "C76": 0.08, "C67": 0.08}}, {"eV": 1.46, "spin": "up", "filling": 1.0, "share_on_the_near_atoms": 0.72, "largest_shares": {"C42": 0.3, "C75": 0.15, "C67": 0.08, "C76": 0.07}}, {"eV": 1.85, "spin": "up", "filling": 1.0, "share_on_the_near_atoms": 0.74, "largest_shares": {"C75": 0.36, "C42": 0.22}}, {"eV": 2.23, "spin": "down", "filling": 1.0, "share_on_the_near_atoms": 0.75, "largest_shares": {"C75": 0.3, "C42": 0.28}}, {"eV": 3.12, "spin": "down", "filling": 0.0, "share_on_the_near_atoms": 0.74, "largest_shares": {"C76": 0.23, "C67": 0.17, "C42": 0.11, "C75": 0.07}}, {"eV": 3.4, "spin": "down", "filling": 0.0, "share_on_the_near_atoms": 0.74, "largest_shares": {"C67": 0.31, "C76": 0.25}}], "included_correction_for_periodic_images_eV": 0.34, "near_atoms_angstrom": {"C42": [0.04, -0.65, -1.88], "C75": [-1.65, -0.66, 0.97], "C67": [0.01, 2.07, -0.01], "C76": [1.7, -0.7, 0.96], "Si33": [-1.48, -0.04, -2.62], "Si73": [-1.54, -2.46, 0.87], "Si70": [-3.03, -0.02, 0.02], "Si41": [0.02, -2.46, -1.79], "Si77": [-1.54, 2.48, 0.89], "Si34": [1.52, 0.0, -2.65], "Si99": [1.52, -0.01, 2.66], "Si97": [-1.57, -0.02, 2.63], "Si74": [1.52, -2.53, 0.84], "Si78": [1.56, 2.5, 0.87], "Si66": [3.07, 0.0, -0.05], "Si43": [0.02, 2.49, -1.79], "C107": [-0.03, -0.65, 3.54]}}, "change of HSE06's formation energy in a cell of twice the area, eV": 0.05, "higher_forms_without_the_electronic_search": {"r²SCAN": [{"eV_higher": 0.59, "net_spin_moment_mu_B": 0}, {"eV_higher": 1.78, "net_spin_moment_mu_B": 0, "new_bonds_angstrom": {"C42–C75": 1.62, "C67–C75": 1.63, "Si70–Si73": 2.48, "Si70–Si97": 2.52, "C75–C76": 1.62}, "broken_bonds_angstrom": {"Si70–C75": 3.03, "Si73–C75": 3.31, "C75–Si97": 3.37}}, {"eV_higher": 1.82, "net_spin_moment_mu_B": 0, "new_bonds_angstrom": {"Si33–Si34": 2.54, "Si33–Si41": 2.46, "C42–C67": 1.62, "C42–C75": 1.62, "C42–C76": 1.63}, "broken_bonds_angstrom": {"Si33–C42": 3.02, "Si34–C42": 3.38, "Si41–C42": 3.37}}]}}, {"charge": "−3", "formation_energy_eV": {"HSE06": 14.77, "HISS": 16.19, "r²SCAN": 13.09}, "in_HSE06": {"net_spin_moment_mu_B": 1, "atoms": [{"atom": "C42", "bonds_angstrom": {"Si33": 1.772, "Si34": 1.779, "Si41": 1.795}, "bond_angles_degrees": [111.6, 113.2, 114.5], "iao_charge": -1.17, "iao_charge_in_the_clean_stack": -1.06}, {"atom": "C76", "bonds_angstrom": {"Si99": 1.776, "Si66": 1.785, "Si74": 1.798}, "bond_angles_degrees": [112.4, 113.5, 115.1], "iao_charge": -1.17, "iao_charge_in_the_clean_stack": -1.05}, {"atom": "C75", "bonds_angstrom": {"Si97": 1.773, "Si70": 1.778, "Si73": 1.796}, "bond_angles_degrees": [112.7, 113.6, 114.8], "iao_charge": -1.17, "iao_charge_in_the_clean_stack": -1.05}, {"atom": "C67", "bonds_angstrom": {"Si78": 1.827, "Si43": 1.832, "Si77": 1.833}, "bond_angles_degrees": [114.7, 115.5, 116.0], "iao_charge": -0.84, "iao_charge_in_the_clean_stack": -1.06}], "distances_across_the_defect_angstrom": {"C42–C76": 3.3, "C42–C75": 3.33, "C76–C75": 3.34, "C42–C67": 3.34, "C76–C67": 3.35, "C75–C67": 3.36}, "largest_move_of_a_host_atom_angstrom": {"within 5 Å": 0.2, "beyond": 0.1}, "hirshfeld_spins": {"C67": 0.56}, "hyperfine_couplings_MHz": [{"atom": "C67", "isotope": "C-13", "isotropic": 132.5, "principal_values": [70.4, 70.5, 256.4]}, {"atom": "Si78", "isotope": "Si-29", "isotropic": 32.9, "principal_values": [31.5, 32.4, 34.9]}, {"atom": "Si43", "isotope": "Si-29", "isotropic": 32.8, "principal_values": [31.3, 32.3, 34.7]}, {"atom": "Si77", "isotope": "Si-29", "isotropic": 32.7, "principal_values": [31.3, 32.2, 34.7]}], "localised_orbitals": [{"eV": 2.42, "spin": "up", "filling": 1.0, "share_on_the_near_atoms": 0.75, "largest_shares": {"C42": 0.28, "C75": 0.2, "C76": 0.12}}, {"eV": 2.52, "spin": "down", "filling": 1.0, "share_on_the_near_atoms": 0.75, "largest_shares": {"C42": 0.26, "C75": 0.22, "C76": 0.12}}, {"eV": 2.54, "spin": "up", "filling": 1.0, "share_on_the_near_atoms": 0.74, "largest_shares": {"C76": 0.28, "C75": 0.19, "C42": 0.12}}, {"eV": 2.64, "spin": "down", "filling": 1.0, "share_on_the_near_atoms": 0.74, "largest_shares": {"C76": 0.28, "C75": 0.17, "C42": 0.13}}, {"eV": 3.74, "spin": "down", "filling": 0.0, "share_on_the_near_atoms": 0.73, "largest_shares": {"C67": 0.48}}], "included_correction_for_periodic_images_eV": 0.74, "near_atoms_angstrom": {"C42": [0.01, -0.66, -1.91], "C76": [1.66, -0.66, 0.95], "C75": [-1.67, -0.66, 0.96], "C67": [0.01, 2.09, -0.01], "Si74": [1.53, -2.45, 0.85], "Si73": [-1.53, -2.45, 0.87], "Si33": [-1.49, -0.05, -2.63], "Si41": [0.01, -2.45, -1.79], "Si99": [1.54, -0.03, 2.61], "Si34": [1.5, 0.0, -2.64], "Si70": [-3.04, -0.03, 0.01], "Si66": [3.04, -0.03, 0.0], "Si97": [-1.56, -0.03, 2.61], "Si77": [-1.54, 2.48, 0.89], "Si78": [1.56, 2.48, 0.87], "Si43": [0.01, 2.49, -1.79], "C107": [-0.02, -0.65, 3.54]}}, "change of HSE06's formation energy in a cell of twice the area, eV": 0.07, "higher_forms_without_the_electronic_search": {"r²SCAN": [{"eV_higher": 0.04, "net_spin_moment_mu_B": 1}]}}, {"charge": "−4", "formation_energy_eV": {"HSE06": 18.13, "HISS": 20.03, "r²SCAN": 16.05}, "in_HSE06": {"net_spin_moment_mu_B": 0, "atoms": [{"atom": "C42", "bonds_angstrom": {"Si33": 1.767, "Si34": 1.774, "Si41": 1.78}, "bond_angles_degrees": [112.8, 114.2, 114.4], "iao_charge": -1.18, "iao_charge_in_the_clean_stack": -1.06}, {"atom": "C76", "bonds_angstrom": {"Si99": 1.769, "Si66": 1.78, "Si74": 1.782}, "bond_angles_degrees": [113.5, 114.7, 114.8], "iao_charge": -1.18, "iao_charge_in_the_clean_stack": -1.05}, {"atom": "C75", "bonds_angstrom": {"Si97": 1.766, "Si70": 1.774, "Si73": 1.782}, "bond_angles_degrees": [113.8, 114.4, 114.8], "iao_charge": -1.18, "iao_charge_in_the_clean_stack": -1.05}, {"atom": "C67", "bonds_angstrom": {"Si78": 1.771, "Si43": 1.774, "Si77": 1.775}, "bond_angles_degrees": [113.1, 113.9, 114.6], "iao_charge": -1.19, "iao_charge_in_the_clean_stack": -1.06}], "distances_across_the_defect_angstrom": {"C42–C76": 3.32, "C42–C67": 3.33, "C76–C67": 3.33, "C75–C67": 3.35, "C42–C75": 3.35, "C76–C75": 3.36}, "largest_move_of_a_host_atom_angstrom": {"within 5 Å": 0.17, "beyond": 0.12}, "localised_orbitals": [{"eV": 1.56, "spin": "both", "filling": 1.0, "share_on_the_near_atoms": 0.66, "largest_shares": {"C42": 0.14, "C76": 0.13, "C75": 0.13, "C67": 0.12}}, {"eV": 2.92, "spin": "both", "filling": 1.0, "share_on_the_near_atoms": 0.75, "largest_shares": {"C75": 0.23, "C42": 0.22, "C76": 0.13}}, {"eV": 3.02, "spin": "both", "filling": 1.0, "share_on_the_near_atoms": 0.74, "largest_shares": {"C42": 0.21, "C67": 0.16, "C76": 0.13, "C75": 0.09}}, {"eV": 3.1, "spin": "both", "filling": 1.0, "share_on_the_near_atoms": 0.74, "largest_shares": {"C67": 0.28, "C76": 0.19, "C75": 0.12}}], "included_correction_for_periodic_images_eV": 1.33, "near_atoms_angstrom": {"C67": [0.01, 2.04, 0.0], "C42": [0.01, -0.68, -1.92], "C76": [1.68, -0.68, 0.96], "C75": [-1.68, -0.69, 0.97], "Si33": [-1.48, -0.05, -2.62], "Si77": [-1.48, 2.48, 0.85], "Si99": [1.54, -0.03, 2.59], "Si34": [1.49, 0.0, -2.62], "Si74": [1.53, -2.46, 0.85], "Si78": [1.5, 2.48, 0.83], "Si70": [-3.03, -0.03, 0.02], "Si66": [3.03, -0.02, 0.0], "Si73": [-1.53, -2.46, 0.87], "Si43": [0.01, 2.49, -1.72], "Si97": [-1.55, -0.02, 2.6], "Si41": [0.01, -2.46, -1.79], "C107": [-0.02, -0.65, 3.53]}}, "change of HSE06's formation energy in a cell of twice the area, eV": 0.06}], "to_add_to_HSE06's_formation_energies_eV": {"with Si from 4H-SiC that is in equilibrium with the element C": -0.55}, "charges_tried_and_not_held": {"r²SCAN": {"+4": "a hole lay in the stack's own filled states, wholly or in part"}}, "agreement_of_the_functionals": {"formation_energies_of_one_sign": "7 of 7"}, "run_times": ["r²SCAN relaxation in our DFT code, 33 runs (264 to 265 atoms): 40 to 600 s each on 16 vCPUs (AMD EPYC, AMD EPYC 9755, Intel Xeon, Intel Xeon 6975P-C).", "search of the defect's forms with the learned potential PET-MAD, 2 runs (264 atoms): 549 to 638 s each on 16 vCPUs (AMD EPYC).", "r²SCAN single point with a search for lower states in our DFT code, 8 runs (264 to 265 atoms): 95 to 953 s each on 16 vCPUs (AMD EPYC, Intel Xeon, Intel Xeon 6975P-C).", "r²SCAN rough single points on the proposed forms in our DFT code, 3 runs (264 atoms): 106 to 144 s each on 16 vCPUs (Intel Xeon).", "relaxations with a learned potential, and not DFT, 14 runs (264 atoms): 6 to 14 s each on one shared H100.", "HSE06 relaxation in our DFT code, 9 runs (264 to 265 atoms): 201 to 1,067 s each on 16 vCPUs (AMD EPYC, Intel Xeon, Intel Xeon 6975P-C).", "HSE06 single point with a search for lower states in our DFT code (265 atoms): 29 s on one H200.", "HSE06 single point with a search for lower states in our DFT code, 19 runs (264 atoms): 461 to 3,633 s each on 32 vCPUs (AMD EPYC, Intel Xeon).", "HISS single point with a search for lower states in our DFT code, 7 runs (264 atoms): 413 to 2,978 s each on 32 vCPUs (AMD EPYC, Intel Xeon).", "HISS single point with a search for lower states in our DFT code (265 atoms): 60 s on one H100.", "TASK single point with a search for lower states in our DFT code, 8 runs (264 to 265 atoms): 78 to 705 s each on 16 vCPUs (AMD EPYC, Intel Xeon).", "HSE06 relaxation in our DFT code, 6 runs (529 to 530 atoms): 26 to 63 s each on one H100.", "HSE06 relaxation in our DFT code, 2 runs (529 atoms): 521 to 841 s each on 32 vCPUs (AMD EPYC, Intel Xeon)."]}